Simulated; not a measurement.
{"formula": "CrRh2Pd", "space_group": "R-3m", "property": "plasma frequency and Fermi velocity", "method": {"name": "r²SCAN", "program": "The DFT code and BoltzTraP2 26.3.1", "known_error": "In our tests on 28 metals, its plasma frequencies missed the measured ones by 13% in the median and were mostly too high, most of all in the magnets Fe and FeSn, at 1.7 and 2.6 times the measured."}, "notes": ["BoltzTraP2 interpolated the bands from 4058 irreducible k-points. The sums over the Fermi surface are at 300 K, without spin–orbit coupling, averaged over magnetic domains. The plasma frequency is Drude's, unscreened. All electrons are taken to have one mean free path λ, which isn't calculated. Correlations that make electrons heavier are left out.", "These are the figures of the magnetic order that is given, and can change much with that order.", "The remaining notes are on the crystal's structure and ground state.", "r²SCAN puts the magnetic metals Cr, Fe and Co too low in energy beside many of their compounds, so one that has been made can seem unstable, most of all where that element is among its competing phases.", "A non-collinear magnetic order, of which none was calculated, may be lower.", "r²SCAN can give a metal moments that are too large, or that the real one lacks, and can choose the wrong order."], "caution": "The crystal's structure or ground state is in some doubt; see the notes after the results.", "values": {"plasma_frequency_eV": 5.83, "rms_fermi_velocity_1e5_m_per_s": 4.55, "resistivity_times_mean_free_path_1e-16_ohm_m2": 7.27, "lowest_plasma_frequency_eV": 2.81, "highest_plasma_frequency_eV": 6.85, "resistivity_times_mean_free_path_along_best_axis_1e-16_ohm_m2": 5.43, "resistivity_times_mean_free_path_along_worst_axis_1e-16_ohm_m2": 22.8}, "structure": {"cell": {"a": 2.708, "c": 26.237}, "sites": [["Cr", "3a", 0, 0, 0], ["Rh", "6c", 0, 0, 0.2556], ["Pd", "3b", 0, 0, 0.5]], "relaxed_in": "r²SCAN", "starting_structure": "a calculated one from the Alexandria database"}, "ground_state": {"method": "r²SCAN", "program": "dft", "energy_above_hull_meV_per_atom": 80, "magnetic_order": "antiferromagnetic"}, "notes_on_the_results": {"notes": ["The plasma frequency is 6.85 eV in the ab plane and 2.81 along c, with a root mean square of 5.83. On their own k-mesh, these sums have 0.87 states per eV and atom at the Fermi level.", "The resistivity times λ is 5.43 × 10⁻¹⁶ Ω m² in the ab plane and 22.8 along c, with a harmonic mean of 7.27.", "The remaining notes are on the crystal's structure and ground state.", "In its magnetic order, a distortion strains the crystal by up to 1.1% and shifts atoms by up to 0.02 Å, which is averaged out in the structure that is given."]}, "run_times": {"this_property": ["r²SCAN single point with band energies, 16 runs (8 atoms, 2,700 k-points, spin-polarised): from 27 s (bands at 468 k-points) to 3.0 min (bands at 320 k-points) on 16 vCPUs, summing to 20 min.", "BoltzTraP2, band interpolation and Boltzmann transport, 3 runs (8 atoms): from 10 s (26 bands, 195 irreducible k-points) to 17 s (28 bands, 1,404 irreducible k-points) on 4 vCPUs (AMD EPYC), summing to 40 s.", "BoltzTraP2, band interpolation and Boltzmann transport (8 atoms, 28 bands, 4,058 irreducible k-points): 49 s on 32 vCPUs (AMD EPYC).", "Together these used 5.7 vCPU-hours."]}}